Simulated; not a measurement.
{"formula": "SrIn2S4", "space_group": "Cccm", "property": "relaxed structure and formation energy", "method": {"name": "r²SCAN+rVV10", "program": "dft"}, "notes": ["A learned potential took the relaxation's first steps, and DFT finished it. No distortion of lower symmetry was looked for, except any that an order of spins or orbitals brings, so the crystal may be unstable against one.", "The hull is built from a list of measured and predicted phases of these elements, in the same method. Most of those were relaxed by a learned potential and then loosely by DFT, which in a few left the potential's cell as it was.", "A label such as S1 counts that element's sites, in the structure's order.", "The formation energy is relative to fcc Sr (ferromagnetic in r²SCAN+rVV10, unlike the real metal; the moments lower that metal by about 8 meV per Sr atom), fcc In and orthorhombic S₈.", "The gap in r²SCAN+rVV10 is typically 20 to 30% too narrow, by our tests."], "values": {"formation_energy_eV_per_atom": -1.281, "energy_above_hull_meV_per_atom": 16, "cohesive_energy_eV_per_atom": 4.07, "band_gap_eV": 2.7, "gap_is_direct": false, "least_direct_gap_eV": 2.74, "density_g_per_cm3": 4.12, "volume_Å3_per_atom": 25.65, "magnetic_order": "none", "dimensions_of_bonding": 3, "is_polar": false, "nearest_neighbours_Å": {"In–S": 2.43, "Sr–S": 3.09}, "neighbours": {"Sr": "8 S (4 at 3.09 and 4 at 3.17 Å)", "In": "4 S (1 at 2.43, 2 at 2.49 and 1 at 2.56 Å) [InS₄, with angles of 95, 98, 106 and 125°]", "S1": "2 In at 2.49 Å (82° apart) and 2 Sr at 3.17 Å", "S2": "2 In at 2.43 and 2.56 Å (85° apart) and 2 Sr at 3.09 Å"}, "shortest_distances_of_other_pairs_Å": {"In–In": 3.28, "Sr–In": 3.91}, "lowest_mixture_of_other_formulas": [{"formula": "In2S3", "space_group": "I4_1/amd", "share_of_atoms": 0.714, "formation_energy_eV_per_atom": -0.772, "structure_is_from": "the Materials Project"}, {"formula": "SrS", "space_group": "Fm-3m", "share_of_atoms": 0.286, "formation_energy_eV_per_atom": -2.489, "structure_is_from": "the Materials Project"}], "energy_above_that_mixture_meV_per_atom": -18}, "measured": ["Measured on SrIn2S4 (Fddd): volume 25.66 Å³/atom (diffraction)."], "structure": {"cell": {"a": 6.543, "b": 10.41, "c": 10.543}, "sites": [["Sr", "4a", 0, 0, 0.25], ["In", "8l", 0.0034, 0.2772, 0], ["S", "8k", 0.25, 0.25, 0.1774], ["S", "8l", 0.2176, 0.9262, 0]], "relaxed_in": "r²SCAN+rVV10", "before_relaxation": {"source": "a calculated one from the Open Quantum Materials Database", "space_group": "Cccm", "cell": {"a": 6.597, "b": 10.577, "c": 10.691}, "sites": [["Sr", "4a", 0, 0, 0.25], ["In", "8l", 0.003, 0.2768, 0], ["S", "8k", 0.25, 0.25, 0.176], ["S", "8l", 0.2154, 0.9246, 0]]}}, "notes_on_the_results": {"notes": ["Through its 8 S, Sr shares edges with 2 Sr and 4 In, and corners with 4 Sr and 8 In. Through its 4 S, In shares edges with 2 Sr and 2 In, and corners with 4 Sr.", "The crystal lies 16 meV per atom above another structure of this formula, a measured one (COD 8104369) in space group Fddd. That structure has a formation energy of −1.296 eV per atom and 25.7 Å³ per atom, and is listed with 56 atoms in its primitive cell. On its own mesh of k-points, that structure's gap is 2.6 eV in r²SCAN+rVV10.", "The relaxed crystal is itself among the listed phases, one built by analogy with a form of SrAl₂S₄.", "No moments survive from a start with parallel spins.", "The band gap is indirect, from a point near k = (0, 0, 0.33) to Γ. At their nearest, the two edges' k-points lie 0.20 Å⁻¹ apart. The least direct gap lies at Γ. Here k is in the reciprocal axes of the conventional cell."], "on_the_method": {"known_error": "On compounds with a large volume per atom in our tests, it missed measured formation enthalpies by 0.06 eV per atom and volumes by 1.7% on average. Its competing phases and elements may have used any of our builds. Put on one zero, their energies agreed within 0.13 meV per atom in nine of ten, but about one magnetic run in fifty ended in another state."}}, "run_times": {"relaxation_and_ground_state": ["The learned potential PET-MAD, first guess at the structure, which DFT may not use (14 atoms): 13 s on 4 vCPUs (AMD EPYC).", "r²SCAN+rVV10 single point, 2 runs (14 atoms): 15 s (32 k-points, spin-polarised) and 15 s (108 k-points) on 4 vCPUs (AMD EPYC).", "r²SCAN+rVV10 relaxation (14 atoms, 32 k-points, 6 steps): 10 s on 16 vCPUs (AMD EPYC).", "r²SCAN+rVV10 single point with band energies (14 atoms, 32 k-points, bands at 55 k-points): 11 s on 16 vCPUs (AMD EPYC).", "r²SCAN+rVV10 single point with band energies (14 atoms, 32 k-points, bands at 23 k-points): 16 s on 4 vCPUs (AMD EPYC).", "Together these used 9.5 vCPU-minutes."]}}